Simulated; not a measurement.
{"formula": "Ta2Ni9Sn", "space_group": "P4/mmm", "property": "relaxed structure and formation energy", "method": {"name": "r²SCAN", "program": "dft", "known_error": "On magnetic metals in our tests, it missed measured formation enthalpies by 0.08 eV per atom and volumes by 2% on average. Its competing phases and elements may have used any of our builds. Put on one zero, their energies agreed within 0.13 meV per atom in nine of ten, but about one magnetic run in fifty ended in another state."}, "notes": ["A learned potential took the relaxation's first steps, and DFT finished it. No distortion of lower symmetry was looked for, except any that an order of spins or orbitals brings, so the crystal may be unstable against one.", "The values with spin–orbit coupling rest on a further run, with no atom moved and the spins started along c. All the others leave it out.", "The hull is built from a list of measured and predicted phases of these elements, in the same method. Most of those were relaxed by a learned potential and then loosely by DFT, which in a few left the potential's cell as it was.", "In our tests the cohesive energies of 22 transition metals missed by 0.4 eV per atom on average, and a compound carries its elements' errors in proportion.", "The states at the Fermi level are averaged over about 0.1 eV.", "A label such as Ni1 counts that element's sites, in the structure's order.", "The formation energy is relative to bcc Ta, ferromagnetic fcc Ni and grey Sn.", "Our list of phases has no other structure of this formula, so none was compared.", "r²SCAN puts grey tin, the reference for Sn, about 0.1 eV per atom too far below white tin, the metal (against the real difference in Mehl et al., arXiv:2010.07168). So a metal's formation energy can be about 0.1 eV too high for each Sn atom, as our fit to measured intermetallics also finds, with a wide scatter. That changes its energy above the hull only where elemental Sn is a competing phase."], "caution": "Some of these results are doubtful; see the notes after them.", "values": {"formation_energy_eV_per_atom": -0.233, "energy_above_hull_meV_per_atom": 43, "cohesive_energy_eV_per_atom": 5.32, "band_gap_eV": 0.0, "states_at_fermi_level_per_eV_per_atom": 0.44, "unenhanced_sommerfeld_coefficient_mJ_per_K2_per_mol_of_atoms": 1.05, "density_g_per_cm3": 11.4, "volume_Å3_per_atom": 12.25, "magnetic_order": "ferromagnetic", "kind_of_order_is_decided_in_this_method": false, "net_moment_μB_per_formula_unit": 0.95, "formation_energy_with_spin_orbit_eV_per_atom": -0.237, "band_gap_with_spin_orbit_eV": 0.0, "states_at_fermi_level_with_spin_orbit_per_eV_per_atom": 0.48, "dimensions_of_bonding": 3, "is_polar": false, "nearest_neighbours_Å": {"Ta–Ni": 2.5, "Ni–Ni": 2.54, "Ni–Sn": 2.59}, "neighbours": {"Ta": "12 Ni (4 at 2.50, 4 at 2.59 and 4 at 2.60 Å) [cuboctahedron]", "Ni1": "4 Sn at 2.59 Å and 8 Ni at 2.66 Å [cuboctahedron]", "Ni2": "8 Ni (4 at 2.54 and 4 at 2.59 Å) and 4 Ta at 2.60 Å [cuboctahedron]", "Ni3": "8 Ni (4 at 2.54 and 4 at 2.56 Å) and 4 Ta at 2.59 Å [cuboctahedron]", "Ni4": "2 Ta at 2.50 Å, 8 Ni (2 at 2.56, 4 at 2.59 and 2 at 2.66 Å) and 2 Sn at 2.66 Å [cuboctahedron]", "Sn": "12 Ni (4 at 2.59 and 8 at 2.66 Å) [cuboctahedron]"}, "shortest_distances_of_other_pairs_Å": {"Ta–Sn": 3.65, "Ta–Ta": 3.66, "Sn–Sn": 3.66}, "lowest_mixture_of_other_formulas": [{"formula": "TaNi3", "space_group": "I4/mmm", "share_of_atoms": 0.5, "formation_energy_eV_per_atom": -0.341, "structure_is_from": "the Materials Project"}, {"formula": "TaNi9Sn2", "space_group": "P4/mmm", "share_of_atoms": 0.5, "formation_energy_eV_per_atom": -0.211, "structure_is_from": "Alexandria"}], "energy_above_that_mixture_meV_per_atom": 43}, "structure": {"cell": {"a": 3.656, "c": 10.998}, "sites": [["Ta", "2g", 0, 0, 0.3317], ["Ni", "1c", 0.5, 0.5, 0], ["Ni", "2e", 0, 0.5, 0.5], ["Ni", "2h", 0.5, 0.5, 0.3392], ["Ni", "4i", 0, 0.5, 0.176], ["Sn", "1a", 0, 0, 0]], "relaxed_in": "r²SCAN", "before_relaxation": {"source": "a calculated one from the Alexandria database", "space_group": "P4/mmm", "cell": {"a": 3.695, "c": 11.121}, "sites": [["Ta", "2g", 0, 0, 0.3321], ["Ni", "1c", 0.5, 0.5, 0], ["Ni", "2e", 0, 0.5, 0.5], ["Ni", "2h", 0.5, 0.5, 0.3392], ["Ni", "4i", 0, 0.5, 0.1763], ["Sn", "1a", 0, 0, 0]]}}, "notes_on_the_results": {"notes": ["Another state ties with parallel spins, which are shown by convention.", "The magnetic order is undecided, since the lowest states are too close to rank with confidence. DFT often gives a metal weak moments that the real one lacks, so this one's may not be real."]}, "run_times": {"relaxation_and_ground_state": ["The learned potential PET-OMat, first guess at the structure, which DFT may not use (12 atoms): 11 s on 4 vCPUs (Intel Xeon).", "r²SCAN single point, 3 runs (12 atoms): from 15 s (256 k-points, light settings) to 25 s (256 k-points, spin-polarised, light settings) on 4 vCPUs (Intel Xeon), summing to 61 s.", "r²SCAN single point, 4 runs (spin-polarised): from 10 s (24 atoms, 128 k-points, light settings) to 2.3 min (24 atoms, 392 k-points) on 16 vCPUs, summing to 2.9 min.", "r²SCAN relaxation (12 atoms, 256 k-points, spin-polarised, 6 steps): 18 s on 16 vCPUs (AMD EPYC).", "r²SCAN single point, 5 runs (spin-polarised, light settings): from 28 s (24 atoms, 128 k-points) to 3.0 min (48 atoms, 64 k-points) on 16 vCPUs, summing to 7.0 min.", "r²SCAN single point with band energies (12 atoms, 784 k-points, bands at 149 k-points, spin-polarised): 25 s on 16 vCPUs (AMD EPYC).", "r²SCAN single point with density of states (12 atoms, 128 k-points, 1,024-point k-mesh for the density of states, spin-polarised): 21 s on 16 vCPUs (Intel Xeon).", "r²SCAN+SOC single point with density of states (12 atoms, 128 k-points, 1,024-point k-mesh for the density of states): 74 s on 16 vCPUs (Intel Xeon).", "Together these used 3.3 vCPU-hours."]}}